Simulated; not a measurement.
{"formula": "SnGeO3", "space_group": "C2/c", "property": "band gap", "method": {"name": "HSE06, without phonons or spin–orbit coupling, but for the values that name the coupling", "program": "dft", "known_error": "In our tests on 31 oxides and halides of Zn, Cd, Ga, In, Ge, Sn or Sb, HSE06's gap was nearly always narrower than the measured one, by 0.55 eV on average."}, "notes": ["The change that spin–orbit coupling makes to the gap is from HSE06 made self-consistent with it.", "Coordinates of k are in the reciprocal axes of the conventional cell."], "caution": "The crystal's structure or ground state is in some doubt; see the notes after the results.", "structure": {"cell": {"a": 10.911, "b": 9.821, "c": 5.621, "beta": 103.81}, "sites": [["Sn", "4e", 0, 0.1386, 0.25], ["Sn", "4e", 0, 0.6454, 0.25], ["Ge", "8f", 0.2472, 0.3934, 0.259], ["O", "8f", 0.114, 0.2, 0.6435], ["O", "8f", 0.1155, 0.2924, 0.1412], ["O", "8f", 0.2436, 0.4825, 0.5308]], "relaxed_in": "r²SCAN", "starting_structure": "a calculated one from the Open Quantum Materials Database"}, "values": {"band_gap_eV": 2.34, "gap_type": "indirect", "valence_top_at": "Γ", "conduction_bottom_at": "zone-boundary point k = (1, 0, 0)", "least_direct_gap_eV": 2.78, "least_direct_gap_at": "zone-boundary point k = (1, 0, 0)", "band_gap_with_spin_orbit_eV": 2.33, "least_direct_gap_with_spin_orbit_eV": 2.77}, "ground_state": {"method": "r²SCAN", "program": "dft", "energy_above_hull_meV_per_atom": 104, "band_gap_eV": 1.76, "band_gap_with_spin_orbit_eV": 1.75, "magnetic_order": "none"}, "notes_on_the_results": {"notes": ["The remaining notes are on the crystal's structure and ground state.", "Another structure of this formula, one from OQMD in space group R-3, lies 102 meV per atom below the crystal."]}, "run_times": {"this_property": ["HSE06 single point with band energies (20 atoms, 36 k-points, bands at 2 k-points): 28 s on 16 vCPUs (AMD EPYC).", "HSE06 single point (20 atoms, 12 k-points): 12 s on 16 vCPUs (AMD EPYC).", "HSE06+SOC single point (20 atoms, 12 k-points): 95 s on 16 vCPUs (AMD EPYC).", "Together these used 36 vCPU-minutes."]}}